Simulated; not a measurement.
{"formula": "SnSbF6", "space_group": "Fm-3m", "property": "Mössbauer parameters", "of": {"nucleus": "119Sn"}, "method": {"name": "r²SCAN", "program": "dft", "known_error": "In our tests its isomer shifts missed 27 measured ones by 0.12 mm/s on average, and its splittings were typically a quarter off, and too large for tin(II)."}, "notes": ["The parameters are for atoms at rest. Velocities are for the γ ray of 23.87 keV.", "The isomer shift is against CaSnO₃ or SnO₂, from the density at the nucleus by a straight line that is fitted to the measured shifts of 27 sites. How well it ranks similar crystals hasn't been tested.", "The values leave out spin–orbit coupling."], "caution": "The crystal's structure or ground state is in some doubt; see the notes after the results.", "values": {"sites": {"Sn": {"isomer_shift_mm_per_s": 2.46, "quadrupole_splitting_mm_per_s": 0}}}, "structure": {"cell": {"a": 8.662}, "sites": [["Sn", "4a", 0, 0, 0], ["Sb", "4b", 0.5, 0.5, 0.5], ["F", "24e", 0.2479, 0, 0]], "relaxed_in": "r²SCAN", "starting_structure": "a calculated one from the Open Quantum Materials Database"}, "ground_state": {"method": "r²SCAN", "program": "dft", "energy_above_hull_meV_per_atom": 205, "magnetic_order": "none"}, "notes_on_the_results": {"notes": ["By Löwdin's projections, Sn's valence shell holds 1.35 s and 1.05 p electrons. These counts move charge from anions to cations, so they compare only between sites with like neighbours, and to about 0.03 electron. In a few test crystals an s electron was worth about +3.6 mm/s of shift, and a p electron −0.4.", "The remaining notes are on the crystal's structure and ground state.", "In our runs, under 1% of the halogen-rich crystals that began from a measured structure were metals without moments. So the real crystal may distort, split its valences or take moments, and have a gap, though HSE06 seldom opened one in such a metal's own structure."]}, "run_times": {"this_property": ["r²SCAN single point with electric field gradients, 2 runs (8 atoms): 14 s (14×14×14 k-mesh) and 14 s (11×11×11 k-mesh) on 4 vCPUs.", "r²SCAN single point (8 atoms, 8×8×8 k-mesh): 17 s on 4 vCPUs (Intel Xeon).", "Together these used 3.0 vCPU-minutes."]}}